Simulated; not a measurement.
{"formula": "Ca4MgZn", "space_group": "F-43m", "property": "orbital make-up of the electronic states", "method": {"name": "r²SCAN, with Löwdin's projections of the states", "program": "our DFT code", "known_error": "In our tests on 61 crystals, our DFT code and VASP agreed within 0.05 eV on a centre and 1 point on a share nine times in ten, but another choice of orbitals often changes a share by 10 to 60% of itself, and typically moves a centre by 0.1 eV, or by 0.3 for an early metal's d and 0.7 for a metal's p."}, "notes": ["Our DFT code projects the states on free atoms' orbitals, made orthogonal by Löwdin's method, and our own script averages over energy, so counts and shares are approximate.", "A shell's centre is the mean energy of the middle 80% of its filled states, over all its element's atoms, and its marks are the means around their 10% and 90% points. Its count includes its share of the bonds, so a formally empty shell has one too.", "In our tests against measurement (in arXiv:1505.05245 and arXiv:2007.11150), r²SCAN put the d states of Zn and Cd 1.6 to 3.2 eV too high.", "Energies are from the Fermi level, and states are counted down to −17 eV. A shell may have gaps between its marks, so its centre is a mean and needn't be a level. Weight in a distant band can pull a mark far out, and the centre too.", "Densities of states are of both spins, and are converged to about 5%, except beside narrow peaks and in dips. Those at the Fermi level are averaged over about 0.1 eV, so beside a steep edge they take in its tail.", "The empty d shell of Ca is projected on for the shares, and not for the counts.", "The d shell of Ca is wide enough to take in part of the neighbours' states, so its weight at the Fermi level can be too high."], "caution": "Some of these results are doubtful; see the notes after them.", "structure": {"cell": {"a": 14.736}, "sites": [["Ca", "16e", 0.1011, 0.1011, 0.1011], ["Ca", "24f", 0.3087, 0, 0], ["Ca", "24g", 0.5551, 0.25, 0.25], ["Mg", "16e", 0.3271, 0.3271, 0.3271], ["Zn", "16e", 0.8926, 0.8926, 0.8926]], "relaxed_in": "r²SCAN", "starting_structure": "a guess, made by putting other elements into another crystal's structure, and relaxing or resizing it with learned potentials"}, "values": {"filled_shells": {"Zn 3d": {"electrons_per_atom": 10.0, "centre_eV": -7.3, "lower_mark_eV": -7.4, "upper_mark_eV": -7.2}}, "states_at_the_fermi_level_per_eV_per_atom": 0.81, "mean_states_per_eV_per_atom_in_ranges_from_the_fermi_level": {"−1.5 to 0 eV": 0.62, "−0.3 to 0 eV": 0.82, "0 to 0.3 eV": 0.83, "0 to 1.5 eV": 0.95}, "shares_at_the_fermi_level_percent": {"Ca 3d": 59, "the rest": 41}, "states_at_the_fermi_level_per_eV_per_atom_of_its_element": {"Ca 3d": 0.72, "Zn 3d": 0.003}}, "ground_state": {"method": "r²SCAN", "program": "our DFT code", "energy_above_hull_meV_per_atom": null, "magnetic_order": "ferromagnetic"}, "notes_on_the_results": {"notes": ["Within 1.5 eV of the Fermi level the density of states, per eV and atom and averaged over about 0.1 eV, is highest (1.15) at +1.25 eV. Within 1.5 eV of the Fermi level it is lowest (0.39) at −1.15 eV.", "The rest of the states lies in shells that aren't named, such as most elements' outer s, or in no orbital, as between the atoms. At the Fermi level it is so large that the named shells are a poor description. Most metals' empty p shells aren't projected on, so their neighbours' counts and shares take in part of that weight.", "The remaining notes are on the crystal's structure and ground state.", "Learned potentials relaxed some other structures of this formula and put them higher, and DFT didn't calculate them, so one may still be lower.", "DFT often gives a metal weak moments that the real one lacks, so this one's may not be real."]}, "run_times": {"this_property": ["Our DFT code, r²SCAN single point with density of states, 2 runs (24 atoms, 5×5×5 k-mesh, 8×8×8 k-mesh for the density of states, spin-polarised): 12 min each on 16 vCPUs (Intel Xeon).", "Of these, the runs added for the analysis of the shells (methods run: r²SCAN) used 3.3 vCPU-hours.", "Of these, the runs added for the analysis of the Fermi level (methods run: r²SCAN) used 3.2 vCPU-hours.", "A calculation may also rest on runs that weren't added for it."]}}